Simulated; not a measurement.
{"step": "SiIOCH(CH3)2* → CH3CH(CH3)O* + SiI*", "face": "C54-TiSi₂(111)", "about": "Part of a network of reactions for the thermal atomic layer deposition of TiSi2 on itself. The slab was cut from the crystal at rev-vdW-DF2's lattice (a = 4.805, b = 8.267, c = 8.541 Å), and is 6.9 Å thick, with its lowest 42% of atoms held and Si outermost. In rev-vdW-DF2 it had the lowest surface energy of 26 endings of 9 low-index faces that aren't polar, each in its smallest cell, at chemical potentials midway between those of the film's equilibria with its two neighbouring solids. In rev-vdW-DF2's tests of this slab with Cl, CO and an adatom, a finer k-mesh than the energies' moved an energy of adsorption by up to 0.01 eV (1.1%), a wider cell (where the site was the same) by 0.006 eV (0.5%), and more held layers by 0.04 eV (3.5%), where the percentages are of those energies' mean size. The film is taken to be this form of the crystal, though it may grow in another, or be amorphous.", "method": "Plane-wave PAW DFT in our DFT code. rev-vdW-DF2 made the structures and vibrations, from starts that learned potentials proposed, and r²SCAN+rVV10, optB88-vdW and RPBE are single points on those structures. optB88-vdW is close kin to rev-vdW-DF2, so their agreement shows little, and RPBE has no dispersion, so it binds large fragments too weakly. A star marks what is adsorbed. Each fragment is alone in its cell on a clean face, where a film that grows is crowded and rough. Energies are electronic, with no zero-point energy unless they say so. The slab is Ti24Si48, with its lowest 30 atoms held, in a cell of 1.36 nm² by 25 Å, with a dipole correction. Its k-mesh is 2×2 shifted for structures and 3×3 for energies, which are extrapolated from a Gaussian smearing of 0.2 eV. Each energy had a search for lower electronic states. rev-vdW-DF2's also tested for a magnet, and the other methods have spin only where it found one. Wavenumbers are with the slab held still, so by the reduced mass the stretch of a bond to one of its atoms is too low, by up to about half where that atom is much the lighter. Reactants and products are each at their lowest found, and apart, from runs that aren't among those timed here. Atoms count as bonded within 1.22 times the sum of their covalent radii plus 0.1 Å, and hollows of different stacking aren't told apart.", "search": "The learned potential PET-MAD began 18 scans and 40 guesses with the bonds half made, and refined the lowest, which it also tried at 24 other places. Another learned potential climbed from 32 copies of the lowest tops. DFT tried 4 of the lowest paths, and a lower one may exist. Moves between sites and conformers are taken to be faster than the step. One calculator jumped between all these structures, which is the likely cause of any warning on its trajectory's energy.", "known_errors": ["Against 15 barriers of small molecules on Ru, Rh, Ir and NiAl, derived from measurements (three are those of functionals that match molecular beams, one of them RPBE), the mean absolute error was 0.41 eV (46% of the mean size) in rev-vdW-DF2, 0.50 (55%) in r²SCAN+rVV10, 0.35 (39%) in optB88-vdW and 0.16 (18%) in RPBE. On average rev-vdW-DF2 put the 7 from the gas 0.56 eV (77%) too low, the 5 splittings on the surface 0.29 eV (31%) too low and the 3 recombinations 0.28 eV (22%) too high. In rev-vdW-DF2, 29 differences between them of over 0.2 eV (0.87 on average) were 58% off, and 86% had the right sign. So rev-vdW-DF2 missed our pass mark (0.2 eV and 25%, with differences under 50% off and 85% right in sign). RPBE met it. Trends between faces are barely tested. No measured case had a halogen, a precursor or a large ligand, or was on Mo or a silicide.", "A random 162 steps were searched again on PET-MAD alone, about three times as hard and from another seed. In rev-vdW-DF2 its top was over 0.1 eV lower (about 14% of a typical barrier) in 24, and that much higher in 11. Only 10 of the lower ones were converged saddles that lead to the products, and those were at most 0.5 eV lower.", "As a test of the program alone, VASP made r²SCAN+rVV10 single points on the same structures for 1099 steps of smaller fragments without spin. Its barriers differed from our DFT code's by a mean 0.004 eV (0.6% of their mean size), and by at most 0.03."], "outcome": "The top is a saddle that was converged on DFT's forces, with a negative curvature along its mode. DFT relaxations from its two sides gave the structures before and after it. Those could stop at 0.05 eV/Å, so either may be a shelf and no true minimum.", "top_above_the_reactants_eV": {"rev-vdW-DF2": 0.63, "r²SCAN+rVV10": 0.78, "optB88-vdW": 0.71, "RPBE": 1.04, "range": "0.41 eV, 52% of their mean size (0.15 eV without RPBE)"}, "reaction_energy_eV": {"rev-vdW-DF2": 0.15, "r²SCAN+rVV10": 0.2, "optB88-vdW": 0.27, "RPBE": 0.38, "range": "0.23 eV, 92% of their mean size (0.12 eV without RPBE)", "signs": "agree"}, "rates": {"about": "By transition-state theory, at kT/h over the highest in free energy of the top and the two sides, with no tunnelling, diffusion or count of equivalent paths. Where two fragments meet, a constant is per site, and is to be multiplied by both coverages. The adsorbate's atoms vibrate harmonically on a rigid slab, with imaginary modes and those under 50 cm⁻¹ raised to that, which understates the entropy of what is loosely bound.", "°C": [200, 300, 400], "forward": {"rev-vdW-DF2_zero_point_change_to_the_top_eV": -0.03, "rev-vdW-DF2_prefactor_over_the_top_at_300_°C_per_s": "5.0e+11", "log10_rate_constant_per_s": {"rev-vdW-DF2": [5.3, 6.4, 7.2], "r²SCAN+rVV10": [3.7, 5.1, 6.1], "optB88-vdW": [4.4, 5.7, 6.6], "RPBE": [0.9, 2.8, 4.1], "range": [4.4, 3.6, 3.1], "range_without_RPBE": [1.6, 1.3, 1.1]}}, "backward": {"rev-vdW-DF2_zero_point_change_to_the_top_eV": -0.01, "rev-vdW-DF2_prefactor_over_the_top_at_300_°C_per_s": "1.3e+12", "log10_rate_constant_per_s": {"rev-vdW-DF2": [7.1, 8.0, 8.6], "r²SCAN+rVV10": [6.0, 7.1, 7.9], "optB88-vdW": [7.5, 8.3, 8.9], "RPBE": [5.2, 6.4, 7.3], "range": [2.3, 1.9, 1.6], "range_without_RPBE": [1.5, 1.2, 1.0]}}}, "in_rev-vdW-DF2": {"apart": {"SiIOCH(CH3)2*": "Si to 2 Si and 1 Ti", "CH3CH(CH3)O*": "O to 1 Si and 1 Ti", "SiI*": "Si to 3 Si and 2 Ti"}, "along_the_path": {"before": {"eV_against_the_top_on_the_structures_mesh": -0.01, "parting_O11–Si12_Å": 1.9, "bonded": "O to 1 Si; Si to 2 Si and 2 Ti"}, "top": {"eV_against_the_top_on_the_structures_mesh": 0.0, "parting_O11–Si12_Å": 2.09, "bonded": "O to 1 Si; Si to 3 Si and 2 Ti"}, "after": {"eV_against_the_top_on_the_structures_mesh": -0.34, "parting_O11–Si12_Å": 3.0, "bonded": "O to 1 Si and 1 Ti; Si to 3 Si and 2 Ti"}}, "at_the_top": {"bonds_to_the_slab_Å": {"O11–Si(s)": [1.85], "Si12–Si(s)": [2.45, 2.6, 2.87], "Si12–Ti(s)": [2.5, 2.95]}, "own_bonds_Å": {"C1–C5": 1.52, "C5–C7": 1.52, "C5–O11": 1.49, "O11–Si12": 2.09, "Si12–I13": 2.52}, "bader_charge_e": -0.8, "bader_charges_e": {"C1": 0.02, "C5": 0.39, "C7": 0.01, "O11": -1.32, "Si12": 0.47, "I13": -0.43}, "work_function_eV": {"clean": 4.68, "with_it": 4.34}, "d_band_centre_of_the_bonded_atoms_when_clean_eV": 1.08, "largest_move_of_a_slab_atom_Å": 0.46, "wavenumbers_cm-1": "92i 30 43 67 95 107 123 167 198 217 226 235 283 378 391 445 542 729 871 903 918 1071 1129 1156 1305 1313 1350 1366 1425 1429 1438 1451 2904 2942 2944 3007 3010 3020 3023", "structure_Å": "C1 0.00 0.00 3.05; H2 -0.51 -0.56 3.85; H3 0.67 0.74 3.51; H4 -0.76 0.53 2.46; C5 0.77 -0.97 2.17; H6 0.08 -1.69 1.70; C7 1.87 -1.72 2.91; H8 1.41 -2.29 3.73; H9 2.37 -2.44 2.25; H10 2.61 -1.03 3.34; O11 1.32 -0.19 1.02; Si12 3.10 0.81 0.60; I13 3.56 1.88 2.83; Si(s) 1.62 -0.92 -0.65; Ti(s) 2.60 1.45 -1.77; Ti(s) 5.57 0.68 -1.00; Si(s) 4.46 3.02 -0.63; Si(s) 4.18 -1.32 0.08"}}, "run_times": ["a search for a fragment's poses with the learned potential PET-MAD (85 atoms): 752 s on 16 vCPUs (AMD EPYC).", "a search for a step's saddles with the learned potential PET-MAD (85 atoms): 438 s on 16 vCPUs (Intel Xeon).", "rev-vdW-DF2 search for a saddle and its ends in our DFT code, with the learned potential PET-MAD choosing the steps, 2 runs (85 atoms): 239 to 1,301 s each on 16 vCPUs (AMD EPYC, Intel Xeon).", "rev-vdW-DF2 relaxation of a slab in our DFT code (72 atoms): 25 s on 16 vCPUs (AMD EPYC).", "rev-vdW-DF2 single point on a slab in our DFT code, with a search for lower electronic states, 3 runs (72 to 85 atoms): 14 to 272 s each on 16 vCPUs (AMD EPYC).", "r²SCAN+rVV10 single point on a slab in our DFT code, with a search for lower electronic states, 2 runs (72 to 85 atoms): 85 to 201 s each on 16 vCPUs (AMD EPYC, Intel Xeon).", "optB88-vdW single point on a slab in our DFT code, with a search for lower electronic states, 2 runs (72 to 85 atoms): 27 to 53 s each on 16 vCPUs (AMD EPYC).", "RPBE single point on a slab in our DFT code, with a search for lower electronic states, 2 runs (72 to 85 atoms): 19 to 66 s each on 16 vCPUs (AMD EPYC, Intel Xeon).", "searches for saddles and their ends with a learned potential, and not DFT (85 atoms): 20 s on one shared H100.", "rev-vdW-DF2 force constants of an adsorbate by finite differences in our DFT code, 3 runs (85 atoms): 302 to 1,542 s each on 16 vCPUs (AMD EPYC, Intel Xeon)."]}